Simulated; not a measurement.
{"series": "Reduction of Mn(III) with n × ammonia, at a net charge of +3, to Mn(II), with no proton", "what_changes": "the number of ligands, n", "about": "These values are gathered from the members' own records, and the series may have further members that aren't given here. A pair of members is compared in the methods that have both. The methods disagree on it if two put it in opposite orders, each by more than any stated margin, and it's otherwise too close to tell if one is within that margin. Signs are counted likewise. A percentage is null where the mean size is within the margin. Agreement between methods doesn't show that they're right.", "quantities": [{"quantity": "standard potential against the hydrogen electrode, in V, with 12 outer waters", "methods_and_checks": ["Single points in def2-TZVPD and SMD water, with any CCSD(T) in a local approximation (DLPNO) and near its basis limit, on B3LYP-D4's structures and vibrations of the lowest forms that a learned potential proposed, at 25 °C. Any CCSD(T) has ωB97M-V's outer waters. All methods share their arrangements, which scatter by about 6 kJ/mol a solute, so small differences between members may be chance. Against 76 potentials that were measured, or follow from measured constants, ωB97M-V's values with 12 outer waters were 0.20 V off on average (34% of their mean size), with a mean error of +0.12. The other methods' average misses were: PBE0-D3(BJ) 0.19, r²SCAN-D4 0.31, CCSD(T) 0.08 (on 12). Between like-charged cases that differ only in the ion or the ligand, the 104 changes were off by 35% of their measured mean size, and 96% of the 83 of 0.2 V or more had the right sign. Within one oxidation state, the 46 changes were off by 14% of their measured mean size, and 100% of the 35 of 0.2 V or more had the right sign. The check of ωB97M-V, whose marks were 0.3 V, 50% and 85%, was passed."], "members": [{"member": "n = 1", "note": "[Mn(NH₃)(H₂O)₅]³⁺ + e⁻ ⇌ [Mn(NH₃)(H₂O)₅]²⁺.", "ωB97M-V": 1.46, "PBE0-D3(BJ)": 1.36, "r²SCAN-D4": 0.8}, {"member": "n = 2", "note": "[Mn(NH₃)₂(H₂O)₄]³⁺ + e⁻ ⇌ [Mn(NH₃)₂(H₂O)₄]²⁺.", "ωB97M-V": 1.36, "PBE0-D3(BJ)": 1.31, "r²SCAN-D4": 0.84}, {"member": "n = 3", "note": "[Mn(NH₃)₃(H₂O)₃]³⁺ + e⁻ ⇌ [Mn(NH₃)₃(H₂O)₃]²⁺.", "ωB97M-V": 1.24, "PBE0-D3(BJ)": 1.12, "r²SCAN-D4": 0.69}, {"member": "n = 4", "note": "[Mn(NH₃)₄(H₂O)₂]³⁺ + e⁻ ⇌ [Mn(NH₃)₄(H₂O)₂]²⁺.", "ωB97M-V": 1.01, "PBE0-D3(BJ)": 0.92, "r²SCAN-D4": 0.47}, {"member": "n = 5", "note": "[Mn(NH₃)₅(H₂O)]³⁺ + e⁻ ⇌ [Mn(NH₃)₅(H₂O)]²⁺.", "ωB97M-V": 0.88, "PBE0-D3(BJ)": 0.85, "r²SCAN-D4": 0.4}, {"member": "n = 6", "note": "[Mn(NH₃)₆]³⁺ + e⁻ ⇌ [Mn(NH₃)₆]²⁺.", "ωB97M-V": 0.99, "PBE0-D3(BJ)": 0.88, "r²SCAN-D4": 0.45}], "agreement": {"margin": 0.05, "all methods": {"on_each_member's_sign": {"agree": 6, "disagree": 0}, "on_each_pair's_order": {"agree": 12, "disagree": 0, "too_close_to_tell": 3}}, "PBE0-D3(BJ) against ωB97M-V": {"on_each_member's_sign": {"agree": 6, "disagree": 0}, "on_each_pair's_order": {"agree": 12, "disagree": 0, "too_close_to_tell": 3}, "mean_difference": -0.0833, "mean_absolute_difference_as_percent_of_the_mean_size": 7.2, "mean_absolute_difference_in_changes_between_members_as_percent_of_their_mean_size": 15.1}, "r²SCAN-D4 against ωB97M-V": {"on_each_member's_sign": {"agree": 6, "disagree": 0}, "on_each_pair's_order": {"agree": 12, "disagree": 0, "too_close_to_tell": 3}, "mean_difference": -0.548, "mean_absolute_difference_as_percent_of_the_mean_size": 47.4, "mean_absolute_difference_in_changes_between_members_as_percent_of_their_mean_size": 23.3}}}, {"quantity": "standard potential against the hydrogen electrode, in V, with no outer waters", "methods_and_checks": ["Single points in def2-TZVPD and SMD water, with any CCSD(T) in a local approximation (DLPNO) and near its basis limit, on B3LYP-D4's structures and vibrations of the lowest forms that a learned potential proposed, at 25 °C. Each species' form was chosen by ωB97M-V, allowing for outer waters, and so needn't be its lowest without them, or in another method. Against 76 potentials that were measured, or follow from measured constants, ωB97M-V's values with no outer waters were 0.47 V off on average (83% of their mean size), with a mean error of +0.43. The other methods' average misses were: PBE0-D3(BJ) 0.36, r²SCAN-D4 0.27, LC-ωPBE-D3(BJ) 0.44, CCSD(T) 0.29 (on 12). Between like-charged cases that differ only in the ion or the ligand, the 104 changes were off by 29% of their measured mean size, and 99% of the 83 of 0.2 V or more had the right sign. Within one oxidation state, the 46 changes were off by 18% of their measured mean size, and 100% of the 35 of 0.2 V or more had the right sign. The check of ωB97M-V, whose marks were 0.3 V, 50% and 85%, was missed."], "members": [{"member": "n = 1", "note": "[Mn(NH₃)(H₂O)₅]³⁺ + H₂O + e⁻ ⇌ [Mn(NH₃)(H₂O)₆]²⁺.", "ωB97M-V": 1.97, "PBE0-D3(BJ)": 1.7, "r²SCAN-D4": 1.28, "LC-ωPBE-D3(BJ)": 1.71}, {"member": "n = 2", "note": "[Mn(NH₃)₂(H₂O)₄]³⁺ + e⁻ ⇌ [Mn(NH₃)₂(H₂O)₄]²⁺.", "ωB97M-V": 1.93, "PBE0-D3(BJ)": 1.67, "r²SCAN-D4": 1.24, "LC-ωPBE-D3(BJ)": 1.7}, {"member": "n = 3", "note": "[Mn(NH₃)₃(H₂O)₃]³⁺ + e⁻ ⇌ [Mn(NH₃)₃(H₂O)₃]²⁺.", "ωB97M-V": 1.59, "PBE0-D3(BJ)": 1.3, "r²SCAN-D4": 0.88, "LC-ωPBE-D3(BJ)": 1.33}, {"member": "n = 4", "note": "[Mn(NH₃)₄(H₂O)₂]³⁺ + e⁻ ⇌ [Mn(NH₃)₄(H₂O)₂]²⁺.", "ωB97M-V": 1.33, "PBE0-D3(BJ)": 1.02, "r²SCAN-D4": 0.62, "LC-ωPBE-D3(BJ)": 1.04}, {"member": "n = 5", "note": "[Mn(NH₃)₅(H₂O)]³⁺ + e⁻ ⇌ [Mn(NH₃)₅(H₂O)]²⁺.", "ωB97M-V": 1.28, "PBE0-D3(BJ)": 0.96, "r²SCAN-D4": 0.56, "LC-ωPBE-D3(BJ)": 0.98}, {"member": "n = 6", "note": "[Mn(NH₃)₆]³⁺ + e⁻ ⇌ [Mn(NH₃)₆]²⁺.", "ωB97M-V": 1.22, "PBE0-D3(BJ)": 0.9, "r²SCAN-D4": 0.5, "LC-ωPBE-D3(BJ)": 0.91}], "agreement": {"margin": 0.05, "all methods": {"on_each_member's_sign": {"agree": 6, "disagree": 0}, "on_each_pair's_order": {"agree": 13, "disagree": 0, "too_close_to_tell": 2}}, "PBE0-D3(BJ) against ωB97M-V": {"on_each_member's_sign": {"agree": 6, "disagree": 0}, "on_each_pair's_order": {"agree": 13, "disagree": 0, "too_close_to_tell": 2}, "mean_difference": -0.295, "mean_absolute_difference_as_percent_of_the_mean_size": 19.0, "mean_absolute_difference_in_changes_between_members_as_percent_of_their_mean_size": 7.9}, "r²SCAN-D4 against ωB97M-V": {"on_each_member's_sign": {"agree": 6, "disagree": 0}, "on_each_pair's_order": {"agree": 13, "disagree": 0, "too_close_to_tell": 2}, "mean_difference": -0.707, "mean_absolute_difference_as_percent_of_the_mean_size": 45.5, "mean_absolute_difference_in_changes_between_members_as_percent_of_their_mean_size": 4.0}, "LC-ωPBE-D3(BJ) against ωB97M-V": {"on_each_member's_sign": {"agree": 6, "disagree": 0}, "on_each_pair's_order": {"agree": 13, "disagree": 0, "too_close_to_tell": 2}, "mean_difference": -0.275, "mean_absolute_difference_as_percent_of_the_mean_size": 17.7, "mean_absolute_difference_in_changes_between_members_as_percent_of_their_mean_size": 9.2}}}]}